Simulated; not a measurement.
{"formula": "SiP", "space_group": "Cmc2_1", "property": "point defect", "of": {"defect": "C on P's site", "site": ["P", "4a", 0, 0.1138, 0.3521]}, "method": {"name": "r²SCAN+rVV10 supercell at one k-point, searched from several starting structures in PBEsol, corrected for its size, and set against HSE06's band edges", "program": "VASP 6.6.1, with our DFT code for the band edges and the permittivity, and pydefect 0.10.1 for the correction", "known_error": "Twenty-four acceptors' levels were 0.26 eV from measured ones on average, and mostly too deep; formation energies were 0.5 eV off for Schottky and Frenkel pairs, nearly all in halides, and a like calculation of neutral oxygen vacancies was 0.8 eV off."}, "notes": ["The remaining notes are on the crystal's structure and ground state.", "The gap in r²SCAN+rVV10 is typically 20 to 30% too narrow, by our tests."], "caution": "Some of these results are doubtful; see the notes after them.", "structure": {"cell": {"a": 3.518, "b": 20.508, "c": 13.829}, "sites": [["Si", "4a", 0, 0.0599, 0], ["Si", "4a", 0, 0.1707, 0.0416], ["Si", "4a", 0, 0.202, 0.6129], ["Si", "4a", 0, 0.205, 0.4438], ["Si", "4a", 0, 0.4326, 0.9288], ["Si", "4a", 0, 0.4356, 0.0981], ["P", "4a", 0, 0.0004, 0.6401], ["P", "4a", 0, 0.1138, 0.3521], ["P", "4a", 0, 0.2311, 0.9018], ["P", "4a", 0, 0.3106, 0.6423], ["P", "4a", 0, 0.3444, 0.1897], ["P", "4a", 0, 0.4589, 0.3993]], "relaxed_in": "r²SCAN+rVV10", "starting_structure": "a measured one from the Crystallography Open Database"}, "values": {"host_band_gap_eV": 1.87, "stable_charges": [0, -1], "transition_levels": [{"charges": "0/-1", "above_valence_band_eV": 0.91, "below_conduction_band_eV": 0.97}], "formation_energy_with_fermi_level_at_valence_band_top_eV": {"+1": 2.3, "0": 2.0, "-1": 2.91}, "formation_energy_with_fermi_level_in_mid_gap_eV": 1.98, "growth_for_these_energies": {"favours_the_defect": "most", "chemical_potentials_from_elements_at_0_K_eV": {"C": -0.47, "P": -0.17}, "in_equilibrium_with": ["solid SiC from the Materials Project"]}, "unpaired_electrons": {"0": 1, "-1": 0}, "capture_of_a_carrier": {"charge_before": 0, "captures": "electron", "zero_phonon_line_eV": 0.97, "relaxation_energy_eV": 0.13, "mean_phonon_energy_meV": 51, "huang_rhys_factor": 2.6, "classical_barrier_to_nonradiative_capture_eV": 1.31, "emission_peak_if_radiative_eV": 0.83, "emission_width_at_300_K_eV": 0.22}}, "ground_state": {"method": "r²SCAN+rVV10", "program": "our DFT code", "energy_above_hull_meV_per_atom": 0, "magnetic_order": "none"}, "notes_on_the_results": {"notes": ["Charges from +1 to −1 were calculated, in a supercell of 72 atoms whose images lie 10.6 Å apart. There, at one mean-value k-point, away from Γ, VASP relaxed nine defect structures with PBEsol, and then, with r²SCAN+rVV10, the best at each charge that the defect held. A relaxation stops, often at its first step in the second functional, once it is predicted to gain under 4 meV more in the first or 8 meV in the second, and that gain is counted. One that runs out of steps may have up to 50 meV left. The size correction (after Kumagai and Oba) uses a static permittivity of 6.8 to 10.8 by axis. Of three sites it is on the one that is lowest at a charge of −1, by 0.11 and 0.20 eV in PBEsol. Its other charges were started only there, and on another site its levels may differ. Of the six sites that P has, only three were calculated.", "Aligned by the mean electrostatic potential, HSE06's valence-band top lies 0.28 eV below r²SCAN+rVV10's, and its conduction-band bottom 0.16 eV above r²SCAN+rVV10's, whose gap is 1.42 eV with the supercell's settings. Unless it is said below, a deep level stays put while those edges move, so its depth changes by that edge's shift.", "No positive state was found to be stable in the gap (though the crossing (+1/0) lies only 0.29 eV inside the valence band).", "At a charge of −1, it has 3 Si at 1.83 Å, where P had 3 Si at 2.26 Å, and lies 0.7 Å off the site. At a charge of 0, with one unpaired electron and 43% of the atoms' spin on one C, it has 3 Si at 1.85 Å, where P had 3 Si at 2.26 Å, and lies 0.7 Å off the site.", "At a charge of 0 the defect can capture an electron from the conduction-band bottom, which frees 0.97 eV. The atoms then move, by 0.8 amu^½ Å in mass-weighted distance, and give 0.13 eV to phonons, so the emission peaks at 0.83 eV. By the forces that set off that motion, the phonons' mean energy is 51 meV, and so the Huang–Rhys factor is 2.6. That makes the band 0.19 eV wide at half its height in the cold, and 0.22 eV at 300 K. The two states' parabolas cross 1.3 eV up, which is the classical barrier to capture without light. Any error in HSE06's gap passes into these energies. Stiff modes rule the phonons' mean energy, so the Huang–Rhys factor is a lower bound. In our tests in GaN, this method's emission peaks were 0.15 to 0.9 eV too low.", "At a charge of +1, where it isn't stable, the last carriers may be the band's own, which only so small a cell holds near the defect. Only the nearest neighbours are listed, so longer bonds may be left out."]}, "run_times": {"this_property": ["Our DFT code, r²SCAN single point (24 atoms, 20 k-points): 20 s on 4 vCPUs (AMD EPYC).", "Our DFT code, r²SCAN single point (24 atoms, 135 k-points): 18 s on 16 vCPUs (AMD EPYC).", "Our DFT code, r²SCAN single point with band energies, 3 runs (24 atoms, 20 k-points): from 9 s (bands at 15 k-points) to 26 s (bands at 67 k-points) on 16 vCPUs (AMD EPYC), summing to 50 s.", "Our DFT code, HSE06 single point with band energies (24 atoms, 40 k-points, bands at 5 k-points): 3.5 min on 32 vCPUs (AMD EPYC).", "Our DFT code, r²SCAN single point with band energies (24 atoms, 81 k-points, bands at 4 k-points): 11 s on 16 vCPUs (AMD EPYC).", "Our DFT code, r²SCAN DFPT Γ-point phonons, permittivity and Born charges with their ground state (24 atoms, 40 k-points, further k-points of its own for the field's response): 2.0 min on 16 vCPUs (AMD EPYC).", "pydefect, finite-size charge corrections, 11 runs: 2 to 3 s each on 4 vCPUs (AMD EPYC), summing to 25 s.", "Its runs, timed or not, include those on the perfect crystal, and any on an element, but not those behind its hull of competing phases."]}}